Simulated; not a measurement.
{"formula": "Fr2NpO2Br4", "space_group": "P2_1/c", "property": "magnetic ground state among collinear orders", "method": {"name": "r²SCAN+U (U = 1 eV on Np)", "program": "dft", "known_error": "Our tests don't give its error for the magnetic order of a compound of Np or Pu, and it can choose the wrong order, or give one to a crystal that really has none."}, "notes": ["The moments are spins alone, and a site's is that within a sphere whose radius is about 0.4 of its atom's shortest bond.", "A label such as Br2 counts that element's sites, in the structure's order.", "The values with spin–orbit coupling rest on a further run, with no atom moved and the spins started along c. All the others leave it out. A small change in an actinide's spin doesn't show that the coupling matters little.", "Nearly all the compounds of Fr from which the hull is built are copies of like elements' compounds, so a missing competing phase is likelier than usual.", "The moments on neptunium are the spins alone, without the orbital moment, which opposes the spin and is usually as large or larger. The real moments on neptunium, and their order, may be quite different, or they may vanish.", "With spin–orbit coupling a gap in r²SCAN+U is usually too narrow, so it needn't be nearer the real one than the gap without."], "caution": "Some of these results are doubtful; see the notes after them.", "values": {"magnetic_order": "antiferromagnetic", "kind_of_order_is_decided_in_this_method": false, "net_moment_μB_per_formula_unit": 0.0, "site_moments_μB": {"Np": [0.85, -0.85], "O": [0.04, -0.04], "Br2": [0.03, -0.03]}, "with_spin_orbit": {"sizes_of_spin_moments_μB": {"Np": 0.77}}, "without_it_on_the_same_k_points": {"sizes_of_spin_moments_μB": {"Np": 0.85}}, "list_of_orders": [{"order": "the ground state's order (spins opposed in none of the Np–Np pairs at 6.60 Å and all at 7.11 Å)", "energy_meV_per_magnetic_atom": -0.1}, {"order": "spins opposed in all of the Np–Np pairs at 6.60 Å and all at 7.11 Å", "energy_meV_per_magnetic_atom": -0.1}, {"order": "spins opposed in none of the Np–Np pairs at 6.60 Å and half at 7.11 Å", "energy_meV_per_magnetic_atom": -0.1}, {"order": "spins opposed in all of the Np–Np pairs at 6.60 Å and half at 7.11 Å", "energy_meV_per_magnetic_atom": -0.1}, {"order": "parallel spins", "energy_meV_per_magnetic_atom": 0}]}, "structure": {"cell": {"a": 6.602, "b": 9.966, "c": 10.144, "beta": 105.02}, "sites": [["Fr", "4e", 0.3197, 0.117, 0.6623], ["Np", "2a", 0, 0, 0], ["O", "4e", 0.2002, 0.0979, 0.964], ["Br", "4e", 0.1596, 0.0565, 0.2806], ["Br", "4e", 0.2532, 0.7312, 0.5247]], "relaxed_in": "r²SCAN+U (U = 1 eV on Np)", "starting_structure": "a guess, made by putting other elements into another crystal's structure, with its cell estimated from like compounds, by learned potentials and a fit to DFT's volumes"}, "ground_state": {"method": "r²SCAN+U", "program": "dft", "energy_above_hull_meV_per_atom": 17}, "notes_on_the_results": {"notes": ["By their coarse meshes of k-points, the list's energies can be several meV off.", "The lowest orders that were compared lie within 1 meV per magnetic atom of each other, so in this method the crystal would order only below about 10 K, if at all, unless other pairs of spins couple more strongly.", "The magnetic order is undecided, since the lowest states are too close to rank with confidence. One of them has a net moment of 1.0 μB per formula unit, and the values are for another. Spins are parallel out to 6.60 Å, and opposed in all of the Np–Np pairs at 7.11 Å and in all at 8.76 Å. The spins form alternating (010) layers, 5.0 Å apart. With its spins parallel, the net moment is 1.00 μB per formula unit, which counts the spin outside the spheres too.", "This is the lowest state found from seven collinear starts. The list's distances and energies, per Np, are from rougher runs with fewer k-points, on the structure relaxed from parallel spins. With the full k-points, and relaxed only where that promised a gain, this state lies 0.1 meV per Np below parallel spins. Relaxing this order promised next to no gain, so its structure is the one to which the parallel start relaxed. The gap depends on the order: in r²SCAN+U and on the same k-points, another state, with a net moment of 1.0 μB per formula unit, has a gap that is 0.05 eV narrower. The list leaves out further states, from −0.1 up.", "The electrons with a U may settle in several states, and this is the lowest that a search found in this cell."]}}